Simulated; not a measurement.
{"formula": "MgSb4Se7", "space_group": "P-3m1", "property": "Bader charges", "method": {"name": "r²SCAN+rVV10, with Bader's analysis of the density", "program": "our DFT code", "known_error": "In our tests on over 100 crystals, our DFT code's and VASP's mean charges of an element differed by 0.01 e in the median, and by about 0.3 e at most, in perchlorates, where our DFT code's match a calculation with all the electrons."}, "notes": ["Sites are numbered by element in the order of the structure's list, and are given only where an element's atoms differ by 0.05 e or more.", "A Bader charge is not an oxidation state: in a salt it's usually smaller, and in an alloy it also counts how the atoms share the space.", "Our own script averages the atoms' charges, and gives any maximum of the density on a bond between two like atoms of a non-metal or metalloid to those atoms.", "The values leave out spin–orbit coupling.", "The remaining notes are on the crystal's structure and ground state.", "The ground state's two gaps alone don't show whether spin–orbit coupling has inverted the bands.", "With spin–orbit coupling a gap in r²SCAN+rVV10 is usually too narrow, unless the bands are inverted, so it needn't be nearer the real one than the gap without."], "caution": "The crystal's structure or ground state is in some doubt; see the notes after the results.", "structure": {"cell": {"a": 4.014, "c": 22.511}, "sites": [["Mg", "1a", 0, 0, 0], ["Sb", "2d", "1/3", "2/3", 0.1526], ["Sb", "2d", "1/3", "2/3", 0.4164], ["Se", "1b", 0, 0, 0.5], ["Se", "2c", 0, 0, 0.2204], ["Se", "2d", "1/3", "2/3", 0.6525], ["Se", "2d", "1/3", "2/3", 0.934]], "relaxed_in": "r²SCAN+rVV10", "starting_structure": "a calculated one from the Alexandria database"}, "values": {"mean_charges_e": {"Mg": 1.67, "Sb": 1.0, "Se": -0.81}, "charges_of_unlike_sites_e": {"Se1": -0.77, "Se2": -0.61, "Se3": -0.6, "Se4": -1.24}, "mean_basin_volumes_Å3": {"Mg": 6.3, "Sb": 22.3, "Se": 31.2}}, "ground_state": {"method": "r²SCAN+rVV10", "program": "our DFT code", "energy_above_hull_meV_per_atom": 24, "magnetic_order": "none"}, "notes_on_the_results": {"notes": ["The remaining notes are on the crystal's structure and ground state.", "In r²SCAN+rVV10, a gap as narrow as this crystal's is often half the real one, or less."]}, "run_times": {"this_property": ["Our DFT code, r²SCAN+rVV10 single point with Bader charges (12 atoms, 162 k-points): 29 s on 4 vCPUs (AMD EPYC)."]}}